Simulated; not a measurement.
{"formula": "Ni6AlGe", "space_group": "P4/mmm", "property": "relaxed structure and formation energy", "method": {"name": "r²SCAN", "program": "dft", "known_error": "On alloys and other crystals with few anions or none in our tests, it missed measured formation enthalpies by 0.05 eV per atom and volumes by 1.5% on average. Its competing phases and elements may have used any of our builds. Put on one zero, their energies agreed within 0.13 meV per atom in nine of ten, but about one magnetic run in fifty ended in another state."}, "notes": ["A learned potential took the relaxation's first steps, and DFT finished it. No distortion of lower symmetry was looked for, except any that an order of spins or orbitals brings, so the crystal may be unstable against one.", "The hull is built from a list of measured and predicted phases of these elements, in the same method. Most of those were relaxed by a learned potential and then loosely by DFT, which in a few left the potential's cell as it was.", "In our tests the cohesive energies of 22 transition metals missed by 0.4 eV per atom on average, and a compound carries its elements' errors in proportion.", "The states at the Fermi level are averaged over about 0.1 eV.", "A label such as Ni1 counts that element's sites, in the structure's order.", "The formation energy is relative to ferromagnetic fcc Ni, fcc Al and diamond Ge."], "caution": "Some of these results are doubtful; see the notes after them.", "values": {"formation_energy_eV_per_atom": -0.294, "energy_above_hull_meV_per_atom": 41, "cohesive_energy_eV_per_atom": 4.72, "band_gap_eV": 0.0, "states_at_fermi_level_per_eV_per_atom": 0.65, "unenhanced_sommerfeld_coefficient_mJ_per_K2_per_mol_of_atoms": 1.52, "density_g_per_cm3": 8.51, "volume_Å3_per_atom": 11.02, "magnetic_order": "none", "dimensions_of_bonding": 3, "is_polar": false, "nearest_neighbours_Å": {"Ni–Ge": 2.46, "Ni–Ni": 2.46, "Ni–Al": 2.47}, "neighbours": {"Ni1": "8 Ni at 2.46 Å and 4 Ge at 2.57 Å [cuboctahedron]", "Ni2": "8 Ni at 2.47 Å and 4 Al at 2.57 Å [cuboctahedron]", "Ni3": "8 Ni (2 at 2.46, 2 at 2.47 and 4 at 2.57 Å), 2 Ge at 2.46 Å and 2 Al at 2.47 Å [cuboctahedron]", "Al": "12 Ni (8 at 2.47 and 4 at 2.57 Å) [cuboctahedron]", "Ge": "12 Ni (8 at 2.46 and 4 at 2.57 Å) [cuboctahedron]"}, "shortest_distances_of_other_pairs_Å": {"Al–Al": 3.64, "Ge–Ge": 3.64}, "lowest_mixture_of_other_formulas": [{"formula": "Ni9AlGe2", "space_group": "P4/mmm", "share_of_atoms": 0.75, "formation_energy_eV_per_atom": -0.305, "structure_is_from": "Alexandria"}, {"formula": "Ni3Al", "space_group": "Pm-3m", "share_of_atoms": 0.25, "formation_energy_eV_per_atom": -0.424, "structure_is_from": "the Materials Project"}], "energy_above_that_mixture_meV_per_atom": 40}, "structure": {"cell": {"a": 3.636, "c": 6.666}, "sites": [["Ni", "1a", 0, 0, 0], ["Ni", "1d", 0.5, 0.5, 0.5], ["Ni", "4i", 0, 0.5, 0.2481], ["Al", "1b", 0, 0, 0.5], ["Ge", "1c", 0.5, 0.5, 0]], "relaxed_in": "r²SCAN", "before_relaxation": {"source": "a calculated one from the Open Quantum Materials Database", "space_group": "P4/mmm", "cell": {"a": 4.019, "c": 5.682}, "sites": [["Ni", "1a", 0, 0, 0], ["Ni", "1d", 0.5, 0.5, 0.5], ["Ni", "4i", 0, 0.5, 0.2473], ["Al", "1b", 0, 0, 0.5], ["Ge", "1c", 0.5, 0.5, 0]]}}, "notes_on_the_results": {"notes": ["The crystal's relaxation moved far from the starting structure.", "The crystal lies 41 meV per atom above another structure of this formula, one from the Materials Project in space group P4/mmm too but with its atoms arranged differently. That structure has a formation energy of −0.335 eV per atom and 11.0 Å³ per atom, and is listed with 8 atoms in its primitive cell. On its own mesh of k-points, that structure's gap is zero in r²SCAN.", "No lower state came from starting with parallel or opposed spins."]}, "run_times": {"relaxation_and_ground_state": ["The learned potential PET-OMat, first guess at the structure, which DFT may not use (8 atoms): 8 s on 4 vCPUs (AMD EPYC).", "r²SCAN single point, 10 runs: from 10 s (8 atoms, 512 k-points, light settings) to 86 s (16 atoms, 256 k-points, spin-polarised, light settings) on 4 vCPUs (Intel Xeon), summing to 5.1 min.", "r²SCAN single point, 2 runs (16 atoms, 256 k-points, spin-polarised, light settings): 30 to 32 s each on 16 vCPUs (Intel Xeon).", "r²SCAN relaxation, 2 runs (8 atoms, 400 k-points): 14 s (2 steps) and 36 s (11 steps) on 4 vCPUs (Intel Xeon).", "r²SCAN relaxation (8 atoms, 968 k-points, 5 steps): 11 s on 16 vCPUs (Intel Xeon).", "r²SCAN single point with band energies (8 atoms, 486 k-points, bands at 233 k-points): 28 s on 4 vCPUs (Intel Xeon).", "Together these used 45 vCPU-minutes."]}}